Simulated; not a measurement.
{"formula": "Fe3CrV2(PO4)6", "space_group": "P1", "property": "magnetic ground state among collinear orders", "method": {"name": "r²SCAN+U (U = 2.5 eV on Fe, 1 eV on Cr and 1 eV on V)", "program": "dft", "known_error": "On oxides and halides with a U in our tests, it told rightly whether a magnet has a net moment or is an antiferromagnet in 158 of 184, missed measured ordered moments by 0.3 μB on average, and gave an order to 10 of 11 that really have none. Its competing phases and elements may have used any of our builds. Put on one zero, their energies agreed within 0.13 meV per atom in nine of ten, but about one magnetic run in fifty ended in another state."}, "notes": ["The moments are spins alone, and a site's is that within a sphere whose radius is about 0.4 of its atom's shortest bond.", "A label such as Fe1 counts that element's sites, in the structure's order.", "In our tests on oxides, the gap in r²SCAN with a U missed measured ones by 0.5 eV on average, and was about as often too wide as too narrow.", "With a U, an order of the d orbitals can distort a crystal far more than it really does."], "caution": "Some of these results are doubtful; see the notes after them.", "values": {"magnetic_order": "ferrimagnetic", "kind_of_order_is_decided_in_this_method": true, "net_moment_μB_per_formula_unit": 2.0, "magnetisation_T": 0.055, "site_moments_μB": {"Fe1": -3.97, "Fe2": 3.98, "Fe3": 3.96, "Cr": -2.36, "V1": -1.59, "V2": 1.59, "O9": 0.09, "O24": 0.09, "O4": 0.09, "O3": 0.05, "O11": 0.06, "O7": 0.05, "O1": -0.09, "O5": -0.08, "O20": -0.08, "O17": 0.09, "O13": 0.09, "O8": 0.09, "O2": -0.05, "O22": -0.05, "O18": -0.04, "O10": 0.04, "O14": 0.05, "O6": 0.05}, "list_of_orders": [{"order": "the ground state's order (spins opposed in all of the Cr–V2 pairs at 2.89 Å, all of the Fe1–V2 pairs at 2.93 Å, all of the Fe2–V1 pairs at 2.95 Å and all of the Fe3–V1 pairs at 2.97 Å)", "energy_meV_per_magnetic_atom": -14.1}, {"order": "spins opposed in all of the Cr–V2 pairs at 2.89 Å, all of the Fe1–V2 pairs at 2.93 Å, none of the Fe2–V1 pairs at 2.95 Å and none of the Fe3–V1 pairs at 2.97 Å", "energy_meV_per_magnetic_atom": -13.1}, {"order": "spins opposed in all of the Cr–V2 pairs at 2.89 Å, all of the Fe1–V2 pairs at 2.93 Å, all of the Fe2–V1 pairs at 2.95 Å and none of the Fe3–V1 pairs at 2.97 Å", "energy_meV_per_magnetic_atom": -12.6}, {"order": "Cr and V opposed to Fe (spins opposed in none of the Cr–V2 pairs at 2.89 Å, all of the Fe1–V2 pairs at 2.93 Å, all of the Fe2–V1 pairs at 2.95 Å and all of the Fe3–V1 pairs at 2.97 Å)", "energy_meV_per_magnetic_atom": -6.4}, {"order": "Fe and Cr opposed to V (spins opposed in all of the Cr–V2 pairs at 2.89 Å, all of the Fe1–V2 pairs at 2.93 Å, all of the Fe2–V1 pairs at 2.95 Å and all of the Fe3–V1 pairs at 2.97 Å)", "energy_meV_per_magnetic_atom": -4.9}, {"order": "Cr opposed to Fe and V (spins opposed in all of the Cr–V2 pairs at 2.89 Å, none of the Fe1–V2 pairs at 2.93 Å, none of the Fe2–V1 pairs at 2.95 Å and none of the Fe3–V1 pairs at 2.97 Å)", "energy_meV_per_magnetic_atom": -4.8}, {"order": "parallel spins", "energy_meV_per_magnetic_atom": 0}]}, "structure": {"cell": {"a": 8.299, "b": 8.301, "c": 8.377, "alpha": 61.71, "beta": 61.73, "gamma": 62.06}, "sites": [["Fe", "1a", 0, 0, 0], ["Fe", "1a", 0.2102, 0.2098, 0.2035], ["Fe", "1a", 0.5009, 0.5003, 0.5001], ["Cr", "1a", 0.714, 0.7139, 0.7094], ["V", "1a", 0.3549, 0.354, 0.352], ["V", "1a", 0.8572, 0.8558, 0.852], ["P", "1a", 0.1051, 0.8047, 0.3988], ["P", "1a", 0.309, 0.6043, 0.8978], ["P", "1a", 0.4044, 0.1043, 0.8037], ["P", "1a", 0.6056, 0.9025, 0.3084], ["P", "1a", 0.8066, 0.4024, 0.1011], ["P", "1a", 0.9011, 0.3105, 0.6017], ["O", "1a", 0.0316, 0.8473, 0.2448], ["O", "1a", 0.1037, 0.7599, 0.9115], ["O", "1a", 0.1064, 0.2944, 0.4481], ["O", "1a", 0.1775, 0.9617, 0.3569], ["O", "1a", 0.249, 0.0286, 0.8486], ["O", "1a", 0.2598, 0.6012, 0.4132], ["O", "1a", 0.2912, 0.4508, 0.1009], ["O", "1a", 0.3479, 0.5302, 0.7453], ["O", "1a", 0.3653, 0.1737, 0.9596], ["O", "1a", 0.4186, 0.2589, 0.6026], ["O", "1a", 0.4514, 0.1081, 0.2906], ["O", "1a", 0.4652, 0.6778, 0.8539], ["O", "1a", 0.5285, 0.749, 0.3499], ["O", "1a", 0.6036, 0.4153, 0.2559], ["O", "1a", 0.6099, 0.9493, 0.7874], ["O", "1a", 0.6756, 0.8608, 0.4644], ["O", "1a", 0.7496, 0.3498, 0.5251], ["O", "1a", 0.7604, 0.9163, 0.1058], ["O", "1a", 0.7921, 0.6075, 0.9456], ["O", "1a", 0.8505, 0.2488, 0.0257], ["O", "1a", 0.8569, 0.4662, 0.674], ["O", "1a", 0.9134, 0.1059, 0.7575], ["O", "1a", 0.9507, 0.7888, 0.602], ["O", "1a", 0.9623, 0.362, 0.1725]], "relaxed_in": "r²SCAN+U (U = 2.5 eV on Fe, 1 eV on Cr and 1 eV on V)", "starting_structure": "a calculated one from the Materials Project"}, "ground_state": {"method": "r²SCAN+U", "program": "dft", "energy_above_hull_meV_per_atom": 39}, "notes_on_the_results": {"notes": ["By their coarse meshes of k-points, the list's energies can be several meV off.", "The crystal's structure is within 0.1 Å of space group R3.", "The crystal's relaxation began in space group R3 with 36 atoms in the primitive cell, and didn't keep that symmetry.", "Spins are opposed in all of the Cr–V2 pairs at 2.87 Å and in all of the Fe1–V2 pairs at 2.92 Å.", "This is the lowest state found from 49 collinear starts. The list's distances and energies, per Fe or Cr or V atom, are from rougher runs with fewer k-points, on the structure relaxed from parallel spins. With the two compared states relaxed and with the full k-points, this state lies 14.9 meV per Fe or Cr or V atom below parallel spins. The list leaves out further states, from −12.2 up.", "The electrons with a U may settle in several states, and this is the lowest that a search found in this cell. The orbitals with a U have less symmetry than the starting structure, and the atoms were free to follow. A run that starts from free atoms' orbitals, with high parallel spins, ends instead in a metal. That lies 20 meV per atom above the lowest state that a search of the orbitals finds, with both on a starting guess that a learned potential had relaxed and DFT hadn't."]}}